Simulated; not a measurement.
{"formula": "TlAgYCl5", "space_group": "C2/c", "property": "Bader charges", "method": {"name": "r²SCAN+rVV10, with Bader's analysis of the density", "program": "our DFT code", "known_error": "In our tests on over 100 crystals, our DFT code's and VASP's mean charges of an element differed by 0.01 e in the median, and by about 0.3 e at most, in perchlorates, where our DFT code's match a calculation with all the electrons."}, "notes": ["Sites are numbered by element in the order of the structure's list, and are given only where an element's atoms differ by 0.05 e or more.", "A Bader charge is not an oxidation state: in a salt it's usually smaller, and in an alloy it also counts how the atoms share the space.", "Our own script averages the atoms' charges, and gives any maximum of the density on a bond between two like atoms of a non-metal or metalloid to those atoms.", "The values leave out spin–orbit coupling.", "The remaining notes are on the crystal's structure and ground state.", "r²SCAN+rVV10 puts Cu's and Ag's filled d levels too high, so such a compound's gap is typically 1 to 2 eV too narrow, and can close.", "With spin–orbit coupling a gap in r²SCAN+rVV10 is usually too narrow, so it needn't be nearer the real one than the gap without."], "caution": "The crystal's structure or ground state is in some doubt; see the notes after the results.", "values": {"mean_charges_e": {"Tl": 0.77, "Ag": 0.6, "Y": 2.18, "Cl": -0.71}, "charges_of_unlike_sites_e": {"Cl1": -0.75, "Cl2": -0.71, "Cl3": -0.7}, "mean_basin_volumes_Å3": {"Tl": 30.7, "Ag": 22.5, "Y": 13.9, "Cl": 31.3}}, "structure": {"cell": {"a": 8.327, "b": 11.605, "c": 9.589, "beta": 105}, "sites": [["Tl", "4e", 0, 0.3732, 0.25], ["Ag", "4e", 0, 0.6519, 0.25], ["Y", "4a", 0, 0, 0], ["Cl", "4e", 0, 0.0981, 0.25], ["Cl", "8f", 0.131, 0.1925, 0.6158], ["Cl", "8f", 0.1959, 0.4236, 0.9823]], "relaxed_in": "r²SCAN+rVV10", "starting_structure": "a calculated one from the Alexandria database"}, "ground_state": {"method": "r²SCAN+rVV10", "program": "our DFT code", "energy_above_hull_meV_per_atom": 52, "magnetic_order": "none"}, "notes_on_the_results": {"notes": ["The remaining notes are on the crystal's structure and ground state.", "The crystal's relaxation moved far from the starting structure."]}, "run_times": {"this_property": ["Our DFT code, r²SCAN+rVV10 single point with Bader charges (16 atoms, 96 k-points): 28 s on 16 vCPUs (Intel Xeon)."]}}